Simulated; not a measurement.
{"material": "amorphous Ti₄₉Ge₃₉Si₁₂ oxide", "family": "optical oxide films and glasses", "design": {"base": "Ti", "second": "Ge", "second_percent": 39, "third": "Si", "third_percent": 12, "fourth": null, "fourth_percent": 0}, "nominal_atomic_percent": {"Ge": 13.0, "O": 66.67, "Si": 4.0, "Ti": 16.33}, "method": "One cell of this glass, which learned potentials quenched from the melt and DFT then relaxed. One cell's values scatter about the glass's. Springs kept the hot anions from pairing. So fast a quench leaves more disorder than a real glass has, and the composition may really crystallise or unmix. VASP then calculated the cells in r²SCAN+rVV10 at one k-point, without spin. A cell counts as relaxed if no force is over 0.15 eV/Å. A learned potential proposes how the ions follow a strain or a field, and directions in which it slides are pinned. That can leave one cell's modulus a fifth too high. The moduli are Voigt's averages, an upper bound. Neighbours are counted within 1.32 times the cation's usual distance to its three nearest anions, and their means are over the cations. The mean bond length averages each kind of bond's median. The formation energy is from the elements' crystals and molecules, whose runs had their own cutoff and k-meshes, with no correction. The electrons' responses are plain r²SCAN's. The spectrum is of independent electrons on a finer mesh, with the empty bands raised by HSE06's shift. Tauc's line is fitted where α is 30,000 to 200,000 per cm, and no gap is given where it ends well below the cells' lowest transitions. The index is at 633 nm, from ε∞ in a finite field, with that spectrum's dispersion.", "check_against_measurements": {"summary": "Against measurements on dense films and bulk glasses of oxides and oxynitrides, this method's mean error, and its root-mean-square error in a change, were: density 1% low and 5% (45 cases); Young's modulus 18% low and 21% (29 cases); index 1% high and 3% (34 cases); dielectric constant κ 3% low and 37% (76 cases); Tauc gap 13% low and 23% (31 cases, and 1 with no value). Over amorphous materials of all sorts, they were 1% high and 2% for 50 bond lengths, and 1% high and 13% for 53 coordination numbers. No formation energy or thermal conductivity was compared.", "properties": {"density": {"bar": "met", "least_change_taken_as_resolved": "12%"}, "Young's modulus": {"bar": "missed, with an error in a change of 21% (23% among films), against a bar of 11% and 64% for predicting no change", "least_change_taken_as_resolved": "26%"}, "refractive index": {"bar": "missed, with an error in a change of 4.1% among films, against a bar of 3.5% and 19% for predicting no change", "least_change_taken_as_resolved": "7%"}, "dielectric constant κ": {"bar": "missed, with an error in a change of 37% (45% among films), against a bar of 15% and 90% for predicting no change", "least_change_taken_as_resolved": "57%"}, "Tauc gap": {"bar": "missed, with an error in a change of 23%, against a bar of 9% and 39% for predicting no change", "least_change_taken_as_resolved": "26%"}, "mean bond length": {"bar": "missed, with an error in a change of 2.7% among films, against a bar of 2% and 22% for predicting no change", "least_change_taken_as_resolved": "4%"}, "mean coordination number": {"bar": "missed, with an error in a change of 13% (15% among films), against a bar of 10% and 69% for predicting no change", "least_change_taken_as_resolved": "17%"}}}, "atoms_in_the_cell": {"Ge": 13, "O": 66, "Si": 4, "Ti": 16}, "density_g_per_cm3": 3.539, "youngs_modulus_gpa": 67.147, "mean_coordination": 4.636, "mean_bond_length_angstrom": 1.827, "formation_energy_ev_per_atom": -2.608, "bulk_modulus_gpa": 56.348, "shear_modulus_gpa": 25.798, "failures": [], "structure_from_the_learned_potential": {"cubic_cell_side_angstrom": 11.101, "positions_angstrom": {"Ge": [[1.473, 2.928, 5.482], [7.702, 2.589, 4.645], [0.808, 10.919, 1.875], [10.479, 3.921, 9.546], [7.64, 0.298, 9.182], [5.552, 0.397, 5.365], [5.976, 2.91, 8.928], [1.658, 6.966, 1.796], [2.368, 9.783, 7.84], [3.545, 1.588, 7.187], [6.926, 6.059, 8.79], [0.7, 1.161, 9.852], [4.408, 5.644, 0.651]], "O": [[1.666, 8.422, 0.795], [0.479, 0.114, 8.5], [8.725, 10.935, 10.461], [6.099, 10.674, 9.588], [2.382, 10.549, 2.569], [2.63, 3.051, 6.839], [10.951, 6.52, 7.326], [4.382, 8.522, 10.423], [5.133, 2.095, 7.657], [0.915, 4.388, 8.904], [10.666, 9.389, 10.509], [4.85, 2.899, 10.259], [4.938, 4.179, 1.508], [9.457, 8.605, 6.829], [7.455, 2.039, 9.247], [5.201, 9.712, 1.811], [0.022, 0.907, 2.975], [9.177, 6.432, 5.365], [4.083, 1.839, 2.864], [10.041, 1.693, 6.949], [8.593, 3.635, 5.707], [7.146, 8.928, 0.447], [4.18, 0.362, 0.454], [4.071, 5.008, 3.671], [10.534, 2.304, 10.217], [1.248, 9.771, 6.553], [1.933, 3.367, 3.884], [7.157, 8.096, 5.707], [9.815, 4.955, 10.798], [8.239, 10.754, 1.943], [8.381, 6.545, 7.998], [8.837, 1.749, 3.656], [6.585, 3.329, 3.55], [1.966, 8.871, 9.325], [5.67, 7.146, 8.069], [4.389, 7.657, 5.214], [0.094, 6.19, 1.681], [2.224, 2.033, 9.569], [0.128, 3.894, 6.159], [7.688, 5.739, 2.496], [8.201, 10.792, 7.654], [2.737, 5.746, 1.155], [6.344, 5.791, 4.645], [2.56, 2.978, 1.034], [7.088, 6.261, 10.519], [2.23, 5.582, 5.818], [3.835, 8.751, 7.595], [7.824, 10.275, 4.334], [7.471, 8.113, 2.914], [0.298, 6.952, 10.261], [1.171, 1.212, 5.617], [9.924, 10.649, 5.301], [2.552, 6.467, 8.304], [5.46, 10.897, 3.728], [9.198, 7.458, 0.611], [5.481, 6.675, 1.6], [1.233, 0.382, 0.257], [9.428, 3.976, 8.143], [4.44, 5.854, 10.051], [3.23, 0.176, 8.169], [3.917, 0.932, 5.591], [10.483, 9.835, 1.959], [2.133, 7.26, 3.42], [6.441, 4.466, 8.326], [5.94, 10.13, 6.395], [6.836, 1.507, 5.691]], "Si": [[9.789, 3.249, 6.738], [9.473, 6.989, 6.877], [10.37, 6.356, 0.282], [0.87, 8.468, 10.446]], "Ti": [[6.03, 4.941, 3.002], [6.904, 9.838, 2.771], [8.267, 9.787, 6.146], [9.503, 0.109, 3.455], [5.386, 9.816, 11.018], [7.29, 7.074, 1.057], [4.048, 0.06, 2.354], [3.216, 6.357, 4.583], [3.305, 3.417, 2.643], [5.411, 8.331, 6.477], [1.295, 5.483, 7.475], [0.048, 0.197, 6.576], [3.929, 7.349, 9.02], [3.42, 2.001, 10.9], [9.162, 9.59, 0.479], [7.737, 6.806, 4.318]]}}, "structure_relaxed_by_dft": {"cubic_cell_side_angstrom": 11.054, "positions_angstrom": {"Ge": [[1.471, 3.004, 5.431], [7.677, 2.57, 4.637], [0.825, 10.807, 1.831], [10.437, 3.846, 9.555], [7.634, 0.322, 9.12], [5.499, 0.438, 5.354], [6.0, 2.951, 8.862], [1.611, 6.912, 1.861], [2.269, 9.814, 7.852], [3.522, 1.619, 7.199], [6.895, 6.089, 8.761], [0.796, 1.1, 9.782], [4.363, 5.65, 0.665]], "O": [[1.654, 8.341, 0.811], [0.685, 0.007, 8.422], [8.724, 10.89, 10.391], [6.096, 10.658, 9.54], [2.386, 10.459, 2.574], [2.576, 3.066, 6.836], [10.918, 6.487, 7.33], [4.34, 8.53, 10.39], [5.123, 2.152, 7.608], [0.923, 4.334, 8.925], [10.615, 9.278, 10.416], [4.917, 2.942, 10.231], [4.908, 4.172, 1.499], [9.472, 8.59, 6.709], [7.481, 2.067, 9.165], [5.18, 9.675, 1.803], [0.027, 0.913, 2.862], [9.108, 6.359, 5.385], [3.985, 1.883, 2.797], [10.077, 1.655, 7.041], [8.559, 3.571, 5.742], [7.131, 8.896, 0.425], [4.195, 0.388, 0.45], [4.045, 4.982, 3.669], [10.537, 2.19, 10.141], [1.282, 9.751, 6.436], [1.84, 3.435, 3.801], [7.115, 8.076, 5.702], [9.752, 4.838, 10.835], [8.194, 10.722, 1.902], [8.372, 6.625, 8.037], [8.823, 1.784, 3.611], [6.52, 3.28, 3.562], [1.961, 8.717, 9.27], [5.626, 7.176, 8.068], [4.363, 7.579, 5.204], [0.053, 6.121, 1.75], [2.317, 1.99, 9.488], [0.104, 3.89, 6.175], [7.628, 5.697, 2.48], [8.177, 10.729, 7.601], [2.712, 5.669, 1.287], [6.31, 5.746, 4.657], [2.503, 3.023, 0.939], [6.999, 6.216, 10.499], [2.175, 5.431, 5.764], [3.766, 8.73, 7.549], [7.788, 10.247, 4.297], [7.424, 8.081, 2.904], [0.302, 6.822, 10.274], [1.14, 1.274, 5.477], [9.899, 10.648, 5.204], [2.574, 6.386, 8.182], [5.445, 10.931, 3.692], [9.139, 7.383, 0.623], [5.422, 6.694, 1.623], [1.295, 0.283, 0.217], [9.377, 3.96, 8.163], [4.316, 5.865, 10.024], [3.345, 0.134, 8.111], [3.884, 1.026, 5.558], [10.431, 9.746, 1.924], [2.06, 7.241, 3.489], [6.425, 4.511, 8.231], [5.871, 10.099, 6.354], [6.859, 1.46, 5.693]], "Si": [[9.754, 3.202, 6.776], [9.452, 6.977, 6.863], [10.3, 6.256, 0.338], [0.858, 8.348, 10.41]], "Ti": [[5.996, 4.902, 3.01], [6.864, 9.814, 2.746], [8.229, 9.751, 6.085], [9.466, 0.142, 3.376], [5.361, 9.809, 10.966], [7.228, 7.043, 1.078], [4.023, 0.093, 2.346], [3.173, 6.299, 4.594], [3.207, 3.474, 2.569], [5.332, 8.318, 6.481], [1.276, 5.395, 7.459], [0.091, 0.198, 6.434], [3.84, 7.37, 8.976], [3.484, 2.045, 10.856], [9.114, 9.523, 0.445], [7.679, 6.795, 4.345]]}}, "run_times": ["melt and quench on the learned potential PET-MAD-S 1.6 (with VASP's single points, to correct its pressure), 6 runs (99 to 102 atoms): 8,322 to 13,770 s each on 4 vCPUs (AMD EPYC).", "r²SCAN+rVV10 relaxation in VASP, 6 runs (99 to 102 atoms): 667 to 2,366 s each on 16 vCPUs (AMD EPYC, Intel Xeon).", "r²SCAN response to a field in VASP, 4 runs (99 to 102 atoms): 1,846 to 2,530 s each on 16 vCPUs (AMD EPYC, Intel Xeon).", "r²SCAN response to a field in VASP (again, by damped steps, as the Born charges had missed their sum rule), 3 runs (99 to 102 atoms): 2,871 to 5,921 s each on 16 vCPUs (AMD EPYC).", "r²SCAN+rVV10 force constants in VASP, 4 runs (99 to 102 atoms): 1,340 to 2,134 s each on 16 vCPUs (AMD EPYC, Intel Xeon).", "r²SCAN+rVV10 elastic constants in VASP, 5 runs (99 to 102 atoms): 2,053 to 5,278 s each on 16 vCPUs (AMD EPYC, Intel Xeon).", "HSE06 levels in VASP, 4 runs (99 to 102 atoms): 253 to 576 s each on 16 vCPUs (AMD EPYC, Intel Xeon).", "r²SCAN optical spectrum in VASP, 4 runs (99 to 102 atoms): 626 to 2,285 s each on 16 vCPUs (AMD EPYC, Intel Xeon).", "r²SCAN+rVV10 elastic constants in VASP, with no result: 3,981 s on 16 vCPUs (AMD EPYC)."]}